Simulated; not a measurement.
{"formula": "LaTiO3", "space_group": "Pm-3m", "property": "core-level shift in X-ray photoemission", "of": {"line": "O 1s", "reference": "IrO₂, in space group 136"}, "method": {"name": "r²SCAN without a U or spin–orbit coupling, with a core electron lifted to the Fermi level on one atom in a supercell of 40 atoms, and the valence electrons relaxed (ΔSCF). Our own script subtracts the reference crystal's result", "program": "VASP 6.6.1", "known_error": "Our only tests on magnets were ten lines of Fe, Co, Ni, NiO, Co₃Sn₂S₂, CuBi₂O₄ and VN (to which r²SCAN gives moments), of which divalent Cu's lay 1.5 eV below the measured one, and the others from 0.7 below to 0.4 above, while in ionic oxides without moments most lines were about 1 eV too high."}, "notes": ["The spins were started in the crystal's ferromagnetic order, but without its U. The reference, IrO₂, is calculated with no moments allowed, so any shift includes what the moments themselves do.", "A positive shift is a higher binding energy than the reference's. The initial-state part is from the level's depth in the ground state, and the screening part is positive where the hole is screened less well than in the reference. Satellites, vibrations and surfaces are left out.", "The level's depth is from the crystal's own cell, and the screening part from two runs of the supercell with the same settings, with the hole and without. There the hole's atom is a species of its own, and the others may have softer PAW files.", "The reference was calculated at its measured structure.", "The remaining notes are on the crystal's structure and ground state.", "A real form can lie above another if it is made at high pressure or temperature. DFT can also misrank two forms, as r²SCAN puts rutile above anatase, and hcp Co above bcc.", "r²SCAN+U can choose the wrong magnetic order, or give one to a crystal that really has none.", "A U can give moments to a compound with one d electron that really has none, as it does the metal SrVO₃, and VO₂, whose ions really pair."], "caution": "Some of these results are doubtful; see the notes after them.", "values": {"binding_energy_shift_eV": null, "counted_from": "the Fermi level", "reference_counted_from": "the Fermi level"}, "structure": {"cell": {"a": 3.946}, "sites": [["La", "1a", 0, 0, 0], ["Ti", "1b", 0.5, 0.5, 0.5], ["O", "3c", 0, 0.5, 0.5]], "relaxed_in": "r²SCAN+U (U = 1.4 eV on Ti)", "starting_structure": "a calculated one from the Materials Project"}, "ground_state": {"method": "r²SCAN+U", "program": "our DFT code", "energy_above_hull_meV_per_atom": 107, "magnetic_order": "ferromagnetic", "kind_of_order_is_decided_in_this_method": false}, "notes_on_the_results": {"notes": ["Without any hole, VASP's electrons ended with other moments, and so not in the crystal's own state. These numbers are that other state's, and aren't counted as this crystal's values.", "These are the figures that aren't counted. O: 531.21 eV, which is 1.21 higher than in IrO₂: +0.58 from the level's depth in the ground state, and +0.63 from the screening of the hole.", "The remaining notes are on the crystal's structure and ground state.", "The crystal lies 107 meV per atom above another structure of this formula, a measured one (COD 1532652) in space group Pnma.", "The magnetic order is undecided, since the lowest states are too close to rank with confidence.", "The crystal comes out as a metal with its U, which suits insulators: a U favours moments, and an order of charges or orbitals that would open a gap can be missed."]}, "run_times": {"this_property": ["VASP, r²SCAN ground state with its core levels, 2 runs: 61 s (6 atoms, 1,408 k-points) and 67 s (5 atoms, 1,458 k-points, spin-polarised) on 16 vCPUs (AMD EPYC).", "VASP, r²SCAN ΔSCF core-level binding energy from a ground state and a core-hole run, 2 runs: 15 min (48 atoms, 75 k-points) and 17 min (40 atoms, 54 k-points, spin-polarised) on 16 vCPUs (Intel Xeon).", "Together these used 9.1 vCPU-hours.", "Its runs, timed or not, include those on its reference."]}}